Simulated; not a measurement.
{"formula": "TaZn2", "space_group": "Fd-3m", "property": "optical response and colour of a metal", "method": {"name": "r²SCAN", "program": "dft", "known_error": "In our tests on 21 metals, its reflectance near 633 nm missed the measured one by 4 percentage points in the median, but by 19 to 28 in copper, TiN and AuAl₂, and in an earlier test by 38 in VN."}, "notes": ["The spectrum is that of independent particles, without local fields or spin–orbit coupling. The free electrons' damping isn't calculated, but taken as 0.1 eV. The transitions between bands are smeared by 0.1 eV, and their lifetimes, which would smooth peaks and dips, are left out.", "A reflectance is a flat surface's at normal incidence, and the colour is that of its mirror reflection in daylight. They and ε are means over polarisations. The film is free-standing and has that mean ε, and the sunlight is AM1.5G. The sphere is far smaller than the wavelength, and a value for a range is a mean over photon energy.", "The lowest plasmon is taken as the first energy at which ε₁ rises through zero with an ε₂ under 2, or under 5 if that zero is sharp. The strongest peak of energy loss can lie far higher. Over 8 eV ε₁ often grazes zero, so the plasmon can be many eV wide, and another zero could have counted. Its energy hasn't been tested against measurement."], "structure": {"origin_choice": 2, "cell": {"a": 7.039}, "sites": [["Ta", "8a", 0.125, 0.125, 0.125], ["Zn", "16d", 0.5, 0.5, 0.5]], "relaxed_in": "r²SCAN", "starting_structure": "a calculated one from the Open Quantum Materials Database"}, "values": {"unscreened_plasma_energy_of_free_electrons_eV": 4.12, "lowest_plasmon_eV": 16.84, "interband_onset_eV": null, "reflectance_percent": {"450 nm": 44, "550 nm": 51, "633 nm": 51, "650 nm": 52}, "permittivity_at_633_nm": {"ε1": 0.27, "ε2": 18}, "interband_ε2": {"0.5 eV": 40, "0.75 eV": 32, "1 eV": 41, "1.25 eV": 45, "1.5 eV": 24, "2 eV": 17, "3 eV": 15, "5 eV": 9.5}, "colour_CIELAB": {"L*": 76, "a*": 0, "b*": 6, "C*": 6}, "sunlight_absorbed_by_an_opaque_piece_percent": 43, "daylight_through_a_10_nm_film_percent": 28, "absorption_of_a_small_sphere_in_water_um2_per_um3": {"400 to 700 nm": 16, "700 to 1350 nm": 5.0}, "mean_interband_ε2_from_800_to_2500_nm": 37}, "ground_state": {"method": "r²SCAN", "program": "dft", "energy_above_hull_meV_per_atom": 0, "magnetic_order": "none"}, "notes_on_the_results": {"notes": ["The mean ε₁ first rises through zero at 0.72 eV, but with an ε₂ of 37 that is too damped to count as a plasmon. The lowest zero that is sharp, or has little loss, is the plasmon at 16.84 eV.", "Up to 8 eV, the mean ε₂ of the transitions between bands has local peaks of 42 at 0.4 eV, 54 at 1.1 eV, 10 at 4.8 eV and 16 at 6.8 eV. It is already over 1 at 0.3 eV, the lowest energy that is looked at, so no onset is given. A clear window, in which it stays under 1 just above the plasmon, is looked for only where the plasmon lies under 5 eV.", "Between 0.5 and 5 eV, a small sphere of it in water absorbs with its most prominent peak at 4.08 eV, where its cross-section for each volume is 43 μm² per μm³ and ε is 0.16 + 8.5i. The sphere's plasmon needs ε₁ near −3.5 and a small ε₂."]}, "run_times": {"this_property": ["r²SCAN single point with independent-particle optics (6 atoms, 9×9×9 k-mesh, 76 bands, k·p interpolation between the k-points): 33 s on 4 vCPUs (Intel Xeon)."]}}